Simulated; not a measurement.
{"formula": "ScMnGa", "space_group": "Imma", "property": "electric field gradients and quadrupole couplings", "method": {"name": "r²SCAN", "program": "dft", "known_error": "In our tests on 74 crystals, none a known magnet or with a U, 83 quadrupole couplings lay typically 10% from the measured ones, but small ones can be far off, and in four salts with nearly degenerate d orbitals Fe's Mössbauer splittings were mostly 1.6 to 3 times too large."}, "notes": ["The gradients are for atoms at rest. Vzz is the tensor's principal value of largest size. A coupling is the size of eQVzz/h, for the isotope's tabulated quadrupole moment Q (Stone, IAEA, INDC(NDS)-0833, 2021).", "The gradients are those of the magnetic state, whose order, uneven filling of the orbitals or slight distortion can give a site a gradient or an asymmetry that the structure's symmetry forbids. Where it makes a site's atoms differ, the largest is given. An NQR line leaves out the hyperfine field of that order, which would split it.", "The remaining notes are on the crystal's structure and ground state.", "r²SCAN can give a metal moments that are too large, or that the real one lacks, and can choose the wrong order.", "r²SCAN's large moments on Mn made several metals' volumes over 5% too large in our tests."], "caution": "Some of these results are doubtful; see the notes after them.", "values": {"sites": {"Sc": {"Vzz_1e21_V_per_m2": -1.2, "asymmetry": 0.94, "isotope": "45Sc", "quadrupole_coupling_size_MHz": 6.36, "highest_NQR_line_MHz": 1.23}, "Mn": {"Vzz_1e21_V_per_m2": -1.59, "asymmetry": 0.88, "isotope": "55Mn", "quadrupole_coupling_size_MHz": 12.7, "highest_NQR_line_MHz": 3.42}, "Ga": {"Vzz_1e21_V_per_m2": 6.35, "asymmetry": 0.15, "Vzz_axis": "at 76° to its shortest bond (to Mn)", "isotope": "69Ga", "quadrupole_coupling_size_MHz": 26.3, "highest_NQR_line_MHz": 13.2}}}, "structure": {"cell": {"a": 5.162, "b": 5.383, "c": 7.402}, "sites": [["Sc", "4e", 0, 0.25, 0.6227], ["Mn", "4c", 0.25, 0.25, 0.25], ["Ga", "4a", 0, 0, 0]], "relaxed_in": "r²SCAN", "starting_structure": "a calculated one from the Alexandria database"}, "ground_state": {"method": "r²SCAN", "program": "dft", "energy_above_hull_meV_per_atom": 35, "magnetic_order": "antiferromagnetic"}, "notes_on_the_results": {"notes": ["Among the atoms of Ga, Vzz lies along 2 different directions.", "By Löwdin's projections, Ga's p orbital along the axis of Vzz holds 0.80 electrons, and the two across it 1.05 each on average. These counts move charge from anions to cations, so they compare only between sites with like neighbours, and to about 0.03 electron. In our tests such counts followed large changes of a gradient, but not always those of about 10%.", "At Sc and Mn, a coarser mesh of k-points may change the gradient by up to a quarter, or by 0.04 × 10²¹ V/m² where it is small.", "Where the asymmetry is near 1, Vzz's sign and axis say little.", "The remaining notes are on the crystal's structure and ground state.", "The crystal lies 35 meV per atom above another structure of this formula, one from our own calculations in space group P-62m."]}, "run_times": {"this_property": ["r²SCAN single point with electric field gradients, 2 runs (6 atoms, spin-polarised): 45 s (1,944 k-points) and 78 s (16×16×16 k-mesh) on 16 vCPUs (AMD EPYC).", "r²SCAN single point (6 atoms, 10×10×10 k-mesh, spin-polarised): 34 s on 16 vCPUs (AMD EPYC).", "Together these used 42 vCPU-minutes."]}}